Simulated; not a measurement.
{"formula": "RbInAs", "space_group": "C2/m", "property": "refractive index and optical absorption", "method": {"name": "r²SCAN+rVV10 by independent particles, moved to HSE06's gap, without excitons, local fields, phonons or spin–orbit coupling", "program": "dft", "known_error": "In our tests on 54 crystals with direct gaps over 1.2 eV, it missed the refractive index measured below the gap by 3% on average, while Abbe numbers were about a quarter too high, and absorption near the edge was often only half the measured."}, "notes": ["Coordinates of k are in the reciprocal axes of the conventional cell."], "caution": "The crystal's structure or ground state is in some doubt; see the notes after the results.", "values": {"refractive_index_at_long_wavelengths": 2.97, "electronic_permittivity": 8.8, "refractive_index_at_589_nm": 3.48, "refractive_index_at_589_nm_by_polarisation": {"along c": 3.06, "along b": 3.62, "perpendicular to the bc plane": 3.73}, "birefringence_at_long_wavelengths": 0.446, "birefringence_at_589_nm": 0.672, "abbe_number": null, "onset_of_direct_absorption_at_1_per_μm_eV": 1.23, "onset_above_band_gap_eV": 0.33, "onset_of_direct_absorption_at_10_per_μm_eV": 1.9, "direct_absorption_at_589_nm_per_μm": 14, "efficiency_of_an_ideal_solar_cell_0.5_μm_thick_by_direct_absorption_percent": 21.3}, "structure": {"cell": {"a": 11.348, "b": 4.367, "c": 8.016, "beta": 100.26}, "sites": [["Rb", "4i", 0.1182, 0, 0.3326], ["In", "4i", 0.3791, 0, 0.0455], ["As", "4i", 0.1826, 0, 0.7855]], "relaxed_in": "r²SCAN+rVV10", "starting_structure": "a guess, made by putting other elements into another crystal's structure, and relaxing or resizing it with learned potentials"}, "ground_state": {"method": "r²SCAN+rVV10", "program": "dft", "energy_above_hull_meV_per_atom": 0, "magnetic_order": "none"}, "notes_on_the_results": {"notes": ["Every transition is moved up by 0.27 eV, which makes the least direct gap 1.20 eV, as in HSE06. The band gap in HSE06 is 0.91 eV, and without phonons nothing is absorbed between the two.", "The transition across r²SCAN+rVV10's least direct gap, at a point near k = (0.73, 0, −0.15), is allowed: its Kane energy 2|p|²/m is 1.82 eV, as a mean over polarisations.", "Some polarisation reaches 1 per μm at 1.20 eV, and at 1.73 eV all of them do, a spread of 0.53 eV. The first polarisation lies at 23° from a and the last at 34° from c, 90° apart.", "Up to 8 eV, the mean ε₂, smoothed by 0.1 eV, has a peak of 15 at 4.2 eV.", "Light of 589 nm lies above the direct gap, so the index there is the real part of a complex one, which we haven't tested and which can change fast with the wavelength. The mean index doesn't rise from 656 nm to 486, where it is 3.56 and 3.46, so it has no Abbe number.", "Sunlight (AM1.5G) offers 52.1 mA/cm² above the band gap of 0.91 eV, of which a film 500 nm thick on a mirror, with no reflection at its front, absorbs 37.8 by direct transitions. With only the radiative loss of a perfect absorber with that gap, a film's efficiency would be 21.3%.", "The onsets share the error of HSE06's gap. In our tests on 27 semiconductors to which it gave under 1 eV, HSE06 missed the measured gap by 0.2 eV on average.", "The remaining notes are on the crystal's structure and ground state.", "At its size, the gap in r²SCAN+rVV10 is typically 20 to 40% too narrow, by our tests, and can be under half the real one."]}, "run_times": {"this_property": ["HSE06 single point with band energies (6 atoms, 72 k-points, bands at 6 k-points): 18 s on 16 vCPUs (Intel Xeon).", "r²SCAN+rVV10 single point with independent-particle optics (6 atoms, 192 k-points, 72 bands, k·p interpolation between the k-points): 26 s on 4 vCPUs (AMD EPYC).", "r²SCAN+rVV10 single point with independent-particle optics (6 atoms, 192 k-points, 1 k-point for the optics, 11 empty bands): 15 s on 4 vCPUs (AMD EPYC).", "Together these used 7.5 vCPU-minutes."]}}